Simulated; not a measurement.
{"formula": "NaVO2", "space_group": "C2/m", "property": "Bader charges", "method": {"name": "r²SCAN+U (U = 1 eV on V), with Bader's analysis of the density", "program": "our DFT code", "known_error": "In our tests on over 100 crystals, our DFT code's and VASP's mean charges of an element differed by 0.01 e in the median, and by about 0.3 e at most, in perchlorates, where our DFT code's match a calculation with all the electrons."}, "notes": ["A Bader charge is not an oxidation state: in a salt it's usually smaller, and in an alloy it also counts how the atoms share the space.", "Our own script averages the atoms' charges, and gives any maximum of the density on a bond between two like atoms of a non-metal or metalloid to those atoms.", "The remaining notes are on the crystal's structure and ground state.", "In our tests on oxides, the gap in r²SCAN with a U missed measured ones by 0.5 eV on average, and was about as often too wide as too narrow.", "r²SCAN+U can choose the wrong magnetic order, or give one to a crystal that really has none.", "With a U, an order of the d orbitals can distort a crystal far more than it really does."], "caution": "The crystal's structure or ground state is in some doubt; see the notes after the results.", "values": {"mean_charges_e": {"Na": 0.86, "V": 1.9, "O": -1.38}, "mean_basin_volumes_Å3": {"Na": 7.5, "V": 8.0, "O": 13.2}}, "structure": {"cell": {"a": 5.27, "b": 2.971, "c": 5.637, "beta": 108.67}, "sites": [["Na", "2a", 0, 0, 0], ["V", "2d", 0, 0.5, 0.5], ["O", "4i", 0.2288, 0, 0.7028]], "relaxed_in": "r²SCAN+U (U = 1 eV on V)", "starting_structure": "a calculated one from the Materials Project"}, "ground_state": {"method": "r²SCAN+U", "program": "our DFT code", "energy_above_hull_meV_per_atom": 0, "magnetic_order": "antiferromagnetic", "kind_of_order_is_decided_in_this_method": false}, "notes_on_the_results": {"notes": ["The remaining notes are on the crystal's structure and ground state.", "The crystal's structure is within 0.1 Å of space group R-3m.", "The crystal's relaxation began in space group R-3m with 4 atoms in the primitive cell, and didn't keep that symmetry.", "The magnetic order is undecided, since the states that were compared may fill their orbitals differently."]}, "run_times": {"this_property": ["Our DFT code, r²SCAN+U single point with Bader charges (8 atoms, 540 k-points, spin-polarised): 15 s on 16 vCPUs (AMD EPYC)."]}}